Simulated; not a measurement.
{"material": "amorphous SiO₂/largely crystalline HfO₂ with an oxide layer of 50% Hg and 50% Sn", "family": "dipole layers between amorphous silica and largely crystalline hafnia", "design": {"dopant": "Hg", "codopant": "Sn", "share": 50}, "added_cations_1e14_per_cm2": {"Hg": 3.63, "Sn": 3.63}, "method": "Learned potentials made this structure. NEP89 quenched the two films, and PET-MAD relaxed them, and then, with every mass set to 25 u, melted the middle of the stack at 5000 K, held it at 3200 K for 4.5 ps, cooled it to 1400 K in 9 ps and then to 100 K, and relaxed it. r²SCAN at 500 eV (PAW, Γ point, dipole correction) then relaxed it for up to 12 steps, towards 0.12 eV/Å. Atoms tagged 0 stayed where the potentials put them, and those tagged 2 moved as one body. The undoped stacks' and crystalline oxides' values were calculated beforehand in the DFT code, with the same PAW files. A threshold shift is the vacuum step of a blank, which is the same stack with a layer of HfO₂, less this stack's.", "check_against_measurements": "This method missed its check: for six elements, differences between mean shifts were 0.32 V off, where 0.25 was allowed and predicting no change gives 0.44. That supports a large change's direction, and not its size. The other quantities are unchecked. No measured shift was compared for Hg. No measured shift was compared for Sn.", "limits": "There is no silicon channel, gate metal or fixed charge, and the layer was put at the interface by hand. The potentials have no explicit long-range electrostatics. PET-MAD's energies favour large dipoles more than r²SCAN's do, so it probably exaggerates differences between layers. The slab's free faces can set its gap. The melt's height is fixed by an assumed volume for each oxide, which the added thickness mostly repeats.", "note": "This is one small glass. Its step scatters from glass to glass by 0.6 to 1.2 V, depending on the layer, so only the mean of many is a prediction. A state's shares are as the DFT code divides it among the atoms, and another division would give other shares.", "zero_of_the_shifts": "The blank only adds HfO₂ to HfO₂, which should shift nothing, yet its vacuum step lies 0.26 ± 0.05 V from that of the stack with no layer, for an unknown cause. So the zero of these shifts is unsure by about that much, and those from the blank were mostly more negative than the measured ones.", "threshold_shift_of_all_cells_V": {"mean": -0.387, "standard_error": 0.074, "cells": 104, "mean_from_the_stack_with_no_layer": -0.126}, "r2SCAN": {"vacuum_step_hafnia_less_silica_eV": -1.287, "slab_gap_eV": 1.686, "highest_filled_state_shares": {"O": 0.91, "Si": 0.03, "Hf": 0.0, "Sn": 0.01, "Hg": 0.04}, "lowest_empty_state_shares": {"O": 0.5, "Si": 0.02, "Hf": 0.02, "Sn": 0.01, "Hg": 0.44}, "threshold_shift_V": -0.13, "largest_force_left_eV_per_angstrom": 1.287, "dopants": {"Hg": {"effective_coordination_number": 3.86, "oxygen_bond_angstrom": 2.258, "share_of_its_oxygens_on_Si": 0.21, "share_of_its_oxygens_on_Hf": 0.86}, "Sn": {"effective_coordination_number": 4.94, "oxygen_bond_angstrom": 2.026, "share_of_its_oxygens_on_Si": 0.42, "share_of_its_oxygens_on_Hf": 0.63}}, "Si_O_Si_bridges": 41, "oxygens_on_one_Si": 14, "O_O_bonds": 0}, "structure_from_the_learned_potentials": {"cell_angstrom": [10.5, 10.5, 29.0], "elements": "O O O O O O Si O O O O O Si Si O O Si O O Si O O Si Si O O O Si O Si Si O O O O O Si O O O Si O O Si Si Si O Si Si Si Si Si O O Si Si O O O O O Si O O Si O O O O O O O Hf O Hf Hf O Hf Hf Hf O Hf O O O O O O O Hf Hf O Hf Hf O O O O Hf O O O Hf O O O O Hf O O O O O Hf O O O Hf Hf Hf O Hf O O O Hf Hf O O O O O O O O O O Hf Hf O O O Hf O Sn O O O Sn Hg Hg O O O O O Sn O Hg O Hg Sn O O", "tags": "11011101000011110100001111110101011001101010001011111001111110011000000121112121222212212121211121221121211211122111211112222122112212222121112211111111111111111111", "positions_angstrom": [[0.872, 4.413, 13.881], [6.421, 1.386, 13.919], [5.738, 10.232, 6.2], [5.393, 7.193, 13.118], [2.811, 6.12, 13.128], [5.005, 2.142, 9.841], [6.43, 6.566, 7.428], [5.216, 0.552, 16.151], [1.25, 0.537, 7.313], [0.655, 1.933, 5.193], [3.642, 8.702, 6.638], [6.142, 5.999, 8.95], [8.505, 4.142, 11.783], [5.14, 6.863, 9.914], [10.046, 1.383, 9.006], [6.68, 9.422, 12.919], [0.728, 7.141, 7.829], [2.304, 1.933, 9.291], [9.621, 7.134, 5.283], [8.644, 1.46, 8.168], [10.139, 5.967, 7.587], [3.02, 0.403, 5.52], [3.954, 6.916, 12.38], [2.644, 1.503, 14.12], [7.895, 7.096, 12.142], [6.762, 0.895, 11.254], [0.342, 7.203, 12.294], [5.446, 1.794, 15.138], [0.461, 9.756, 5.088], [6.559, 7.958, 12.203], [0.999, 1.764, 8.35], [4.361, 6.04, 11.062], [2.16, 6.698, 7.177], [0.659, 7.244, 9.44], [7.116, 3.439, 11.251], [4.944, 6.432, 6.714], [1.363, 0.512, 5.697], [7.564, 2.312, 9.03], [3.392, 8.389, 12.013], [7.773, 0.113, 7.941], [3.739, 1.146, 9.503], [8.379, 9.39, 5.771], [8.224, 4.584, 13.293], [7.14, 9.61, 6.828], [4.124, 10.233, 6.578], [3.674, 7.267, 7.349], [9.028, 5.124, 10.591], [10.28, 2.947, 6.178], [1.893, 5.616, 14.347], [10.47, 8.792, 12.379], [2.798, 9.872, 12.048], [6.588, 2.215, 10.326], [0.882, 6.693, 14.956], [0.056, 8.493, 7.234], [9.87, 8.713, 5.781], [7.143, 0.477, 12.769], [1.189, 9.82, 12.044], [3.127, 0.072, 13.509], [9.831, 3.12, 11.999], [2.055, 1.938, 15.61], [1.565, 2.055, 13.02], [9.252, 5.818, 6.23], [8.962, 2.128, 6.716], [5.958, 8.055, 10.665], [0.295, 3.041, 13.271], [9.746, 4.379, 5.587], [3.961, 7.389, 8.944], [6.796, 8.162, 7.492], [7.65, 5.815, 6.636], [4.055, 0.388, 8.071], [0.745, 3.134, 7.493], [3.458, 0.176, 10.786], [5.222, 6.67, 22.382], [5.409, 6.911, 20.38], [6.929, 8.381, 19.793], [8.547, 5.698, 18.32], [5.222, 2.786, 23.856], [10.398, 8.258, 19.684], [3.472, 4.082, 23.486], [3.442, 3.392, 16.364], [1.722, 2.787, 23.858], [6.973, 9.333, 23.483], [10.472, 0.303, 22.097], [6.972, 2.832, 21.901], [1.408, 4.165, 17.115], [5.225, 8.038, 23.853], [5.222, 10.478, 23.908], [10.272, 1.912, 17.981], [3.47, 2.831, 21.901], [0.163, 8.127, 16.165], [3.472, 9.332, 23.483], [1.632, 4.261, 19.722], [6.97, 4.082, 23.486], [1.916, 5.904, 18.353], [8.691, 6.903, 20.184], [1.763, 1.766, 20.281], [3.472, 0.304, 22.094], [5.176, 1.681, 20.164], [8.72, 6.668, 22.384], [10.476, 8.083, 21.897], [5.168, 4.178, 20.198], [8.778, 1.674, 20.204], [10.472, 9.33, 23.484], [8.509, 0.491, 16.295], [3.473, 5.555, 22.096], [10.025, 9.264, 17.893], [8.996, 4.186, 19.609], [1.722, 6.668, 22.381], [10.029, 2.373, 14.638], [6.873, 9.681, 18.129], [9.05, 4.633, 16.667], [8.723, 8.037, 23.854], [8.722, 10.479, 23.912], [6.998, 3.029, 19.762], [1.676, 6.932, 20.176], [1.555, 9.45, 19.782], [10.473, 2.83, 21.904], [8.608, 0.32, 18.332], [0.083, 2.901, 19.841], [3.43, 3.054, 19.769], [3.638, 9.783, 18.102], [5.223, 1.419, 22.383], [3.473, 8.082, 21.899], [1.722, 5.228, 23.909], [5.222, 5.228, 23.91], [5.293, 5.662, 18.845], [1.722, 1.418, 22.385], [8.724, 2.788, 23.858], [10.427, 6.667, 18.172], [3.702, 6.976, 18.562], [8.718, 5.228, 23.912], [6.971, 5.554, 22.096], [5.196, 9.459, 20.024], [6.976, 8.083, 21.898], [1.722, 8.037, 23.852], [6.975, 0.306, 22.095], [1.723, 10.478, 23.911], [3.361, 8.557, 19.804], [10.471, 4.082, 23.487], [8.631, 7.518, 16.021], [3.68, 4.559, 18.106], [8.69, 9.479, 19.975], [8.724, 1.42, 22.386], [10.47, 5.555, 22.098], [5.232, 0.528, 18.267], [1.924, 7.675, 17.06], [0.767, 10.059, 15.698], [4.045, 2.313, 14.306], [9.605, 6.975, 10.749], [6.517, 8.316, 16.029], [3.934, 8.115, 16.26], [6.872, 6.966, 18.261], [6.97, 1.687, 18.308], [9.425, 8.962, 11.125], [6.853, 4.469, 18.344], [8.719, 0.662, 13.028], [9.615, 0.286, 14.738], [9.931, 8.947, 13.937], [8.527, 6.186, 14.448], [5.446, 3.134, 16.061], [1.721, 0.25, 17.643], [10.352, 3.228, 16.436], [3.032, 5.054, 15.354], [3.617, 2.002, 18.045]]}, "structure_after_r2SCAN": {"cell_angstrom": [10.5, 10.5, 29.0], "elements": "O O O O O O Si O O O O O Si Si O O Si O O Si O O Si Si O O O Si O Si Si O O O O O Si O O O Si O O Si Si Si O Si Si Si Si Si O O Si Si O O O O O Si O O Si O O O O O O O Hf O Hf Hf O Hf Hf Hf O Hf O O O O O O O Hf Hf O Hf Hf O O O O Hf O O O Hf O O O O Hf O O O O O Hf O O O Hf Hf Hf O Hf O O O Hf Hf O O O O O O O O O O Hf Hf O O O Hf O Sn O O O Sn Hg Hg O O O O O Sn O Hg O Hg Sn O O", "tags": "11011101000011110100001111110101011001101010001011111001111110011000000121112121222212212121211121221121211211122111211112222122112212222121112211111111111111111111", "positions_angstrom": [[1.012, 4.37, 13.789], [6.706, 1.367, 13.624], [5.738, 10.232, 6.2], [5.478, 7.25, 13.111], [2.892, 6.166, 13.07], [5.032, 2.108, 9.869], [6.43, 6.566, 7.428], [5.437, 0.146, 15.625], [1.25, 0.537, 7.313], [0.655, 1.933, 5.193], [3.642, 8.702, 6.638], [6.142, 5.999, 8.95], [8.602, 4.082, 11.651], [5.162, 6.881, 9.89], [10.043, 1.383, 9.015], [6.919, 9.362, 12.851], [0.728, 7.141, 7.829], [2.317, 1.944, 9.281], [9.621, 7.134, 5.283], [8.644, 1.46, 8.168], [10.139, 5.967, 7.587], [3.02, 0.403, 5.52], [4.06, 6.94, 12.352], [2.774, 1.565, 13.943], [7.907, 6.959, 12.016], [6.941, 0.774, 11.038], [0.361, 7.116, 12.258], [5.642, 1.61, 14.78], [0.461, 9.756, 5.088], [6.652, 7.914, 12.13], [0.999, 1.764, 8.35], [4.448, 6.035, 11.06], [2.16, 6.698, 7.177], [0.689, 7.24, 9.44], [7.2, 3.337, 11.24], [4.944, 6.432, 6.714], [1.363, 0.512, 5.697], [7.553, 2.37, 8.945], [3.47, 8.393, 11.971], [7.773, 0.113, 7.941], [3.747, 1.157, 9.481], [8.379, 9.39, 5.771], [8.453, 4.489, 13.186], [7.14, 9.61, 6.828], [4.124, 10.233, 6.578], [3.674, 7.267, 7.349], [9.052, 5.078, 10.452], [10.28, 2.947, 6.178], [1.997, 5.614, 14.258], [10.516, 8.706, 12.339], [2.83, 9.845, 11.991], [6.637, 2.172, 10.257], [0.952, 6.597, 14.938], [0.056, 8.493, 7.234], [9.87, 8.713, 5.781], [7.421, 0.385, 12.522], [1.23, 9.762, 12.071], [3.189, 0.044, 13.472], [9.985, 3.107, 11.779], [2.264, 2.135, 15.417], [1.722, 2.07, 12.815], [9.252, 5.818, 6.23], [8.962, 2.128, 6.716], [5.976, 8.085, 10.637], [0.427, 3.051, 13.055], [9.746, 4.379, 5.587], [3.961, 7.389, 8.944], [6.796, 8.162, 7.492], [7.65, 5.815, 6.636], [4.055, 0.388, 8.071], [0.745, 3.134, 7.493], [3.456, 0.187, 10.767], [5.569, 6.899, 22.094], [5.705, 7.15, 20.073], [7.268, 8.558, 19.534], [8.864, 5.94, 17.904], [5.568, 3.015, 23.567], [10.721, 8.429, 19.42], [3.818, 4.311, 23.197], [3.804, 3.419, 16.208], [2.069, 3.015, 23.57], [7.32, 9.562, 23.195], [10.819, 0.532, 21.809], [7.319, 3.061, 21.613], [1.683, 4.099, 17.207], [5.571, 8.267, 23.565], [5.568, 10.707, 23.619], [10.523, 2.008, 17.678], [3.817, 3.06, 21.612], [0.426, 8.26, 15.95], [3.819, 9.561, 23.195], [2.08, 4.565, 19.599], [7.316, 4.311, 23.197], [2.269, 6.063, 18.1], [9.017, 7.12, 19.833], [2.096, 2.002, 19.935], [3.819, 0.533, 21.805], [5.504, 1.926, 19.962], [9.067, 6.897, 22.095], [10.822, 8.312, 21.609], [5.564, 4.414, 19.891], [9.144, 1.932, 19.904], [10.819, 9.559, 23.196], [8.661, 0.508, 16.014], [3.82, 5.784, 21.808], [10.258, 9.4, 17.627], [9.349, 4.422, 19.251], [2.068, 6.897, 22.093], [10.198, 2.384, 14.426], [7.164, 9.897, 17.912], [9.448, 4.692, 16.408], [9.069, 8.266, 23.566], [9.068, 10.708, 23.624], [7.4, 3.306, 19.47], [2.013, 7.162, 19.877], [1.866, 9.632, 19.484], [10.82, 3.059, 21.615], [8.93, 0.547, 18.166], [0.472, 3.213, 19.524], [3.8, 3.304, 19.534], [3.967, 10.018, 17.934], [5.57, 1.648, 22.094], [3.82, 8.31, 21.61], [2.068, 5.457, 23.62], [5.568, 5.457, 23.622], [5.632, 5.9, 18.533], [2.069, 1.647, 22.097], [9.07, 3.016, 23.57], [10.835, 6.866, 17.852], [3.985, 7.149, 18.269], [9.065, 5.457, 23.623], [7.317, 5.783, 21.807], [5.531, 9.672, 19.831], [7.322, 8.312, 21.609], [2.068, 8.266, 23.564], [7.321, 0.535, 21.807], [2.07, 10.706, 23.622], [3.698, 8.705, 19.522], [10.818, 4.311, 23.199], [8.889, 7.381, 15.957], [4.058, 4.706, 17.808], [9.014, 9.721, 19.744], [9.071, 1.648, 22.098], [10.816, 5.783, 21.809], [5.545, 0.69, 18.284], [2.295, 7.987, 16.632], [1.065, 10.23, 15.45], [4.259, 2.227, 14.03], [9.632, 6.921, 10.682], [7.384, 9.027, 15.839], [3.741, 9.082, 15.718], [7.163, 7.206, 17.96], [7.256, 1.865, 18.089], [9.455, 8.897, 11.121], [7.193, 4.694, 17.988], [8.996, 0.581, 12.769], [9.871, 0.344, 14.514], [10.04, 8.893, 13.934], [8.716, 6.112, 14.315], [5.72, 2.814, 15.849], [1.914, 0.508, 17.646], [10.77, 3.318, 16.122], [3.129, 5.026, 15.25], [3.999, 2.148, 17.839]]}, "run_times": ["melt and quench of 2 cells with the learned potential PET-MAD, 64 runs (164 atoms): 2,399 to 5,592 s each on 4 vCPUs (AMD EPYC, Intel Xeon).", "r²SCAN relaxation, 123 runs (164 atoms): 128 to 1,615 s each on 16 vCPUs (AMD EPYC, Intel Xeon).", "HSE06 single point, 4 runs (164 atoms): 412 to 1,012 s each on 16 vCPUs (AMD EPYC, Intel Xeon)."]}